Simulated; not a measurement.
{"formula": "NbV2In", "space_group": "P4/mmm", "property": "orbital make-up of the electronic states", "method": {"name": "r²SCAN, with Löwdin's projections of the states", "program": "our DFT code", "known_error": "In our tests on 61 crystals, our DFT code and VASP agreed within 0.05 eV on a centre and 1 point on a share nine times in ten, but another choice of orbitals often changes a share by 10 to 60% of itself, and typically moves a centre by 0.1 eV, or by 0.3 for an early metal's d and 0.7 for a metal's p."}, "notes": ["Our DFT code projects the states on free atoms' orbitals, made orthogonal by Löwdin's method, and our own script averages over energy, so counts and shares are approximate.", "A shell's centre is the mean energy of the middle 80% of its filled states, over all its element's atoms, and its marks are the means around their 10% and 90% points. Its count includes its share of the bonds, so a formally empty shell has one too.", "Energies are from the Fermi level, and states are counted down to −17 eV. A shell may have gaps between its marks, so its centre is a mean and needn't be a level. Weight in a distant band can pull a mark far out, and the centre too.", "Densities of states are of both spins, and are converged to about 5%, except beside narrow peaks and in dips. Those at the Fermi level are averaged over about 0.1 eV, so beside a steep edge they take in its tail.", "The rest of the states lies in shells that aren't named, such as most elements' outer s, or in no orbital, as between the atoms. Most metals' empty p shells aren't projected on, so their neighbours' counts and shares take in part of that weight.", "These states are calculated without spin–orbit coupling, which would split In 5p.", "The remaining notes are on the crystal's structure and ground state.", "r²SCAN can give a metal moments that are too large, or that the real one lacks, and can choose the wrong order.", "r²SCAN's large moments on V made several metals' volumes over 5% too large in our tests."], "caution": "The crystal's structure or ground state is in some doubt; see the notes after the results.", "structure": {"cell": {"a": 3.292, "c": 6.357}, "sites": [["Nb", "1a", 0, 0, 0], ["V", "2h", 0.5, 0.5, 0.2218], ["In", "1b", 0, 0, 0.5]], "relaxed_in": "r²SCAN", "starting_structure": "a calculated one from the Alexandria database"}, "values": {"filled_shells": {"Nb 4d": {"electrons_per_atom": 4.4, "centre_eV": -2.39, "lower_mark_eV": -3.8, "upper_mark_eV": -1.1}, "V 3d": {"electrons_per_atom": 3.8, "centre_eV": -1.9, "lower_mark_eV": -3.5, "upper_mark_eV": -0.8}, "In 5s": {"electrons_per_atom": 1.1, "centre_eV": -6.35, "lower_mark_eV": -8.6, "upper_mark_eV": -3.2}, "In 5p": {"electrons_per_atom": 2.5, "centre_eV": -3.02, "lower_mark_eV": -6.5, "upper_mark_eV": -0.9}}, "states_at_the_fermi_level_per_eV_per_atom": 0.44, "mean_states_per_eV_per_atom_in_ranges_from_the_fermi_level": {"−1.5 to 0 eV": 0.73, "−0.3 to 0 eV": 0.27, "0 to 0.3 eV": 0.59, "0 to 1.5 eV": 1.0}, "shares_at_the_fermi_level_percent": {"V 3d": 55, "Nb 4d": 29, "In 5p": 7, "In 5s": 2, "the rest": 7}, "states_at_the_fermi_level_per_eV_per_atom_of_its_element": {"Nb 4d": 0.51, "V 3d": 0.49, "In 5s": 0.031, "In 5p": 0.13}}, "ground_state": {"method": "r²SCAN", "program": "our DFT code", "energy_above_hull_meV_per_atom": 53, "magnetic_order": "antiferromagnetic"}, "notes_on_the_results": {"notes": ["Within 1.5 eV of the Fermi level the density of states, per eV and atom and averaged over about 0.1 eV, is highest (2.16) at +0.90 eV. It stays above half of that from +0.53 to +1.13 eV. Within 1.5 eV of the Fermi level it is lowest (0.23) at −0.25 eV.", "The remaining notes are on the crystal's structure and ground state.", "The crystal lies 53 meV per atom above another structure of this formula, one from our own calculations in space group Fm-3m."]}, "run_times": {"this_property": ["Our DFT code, r²SCAN single point with density of states (8 atoms, 384 k-points, 2,156-point k-mesh for the density of states, spin-polarised): 12 s on 16 vCPUs (AMD EPYC)."]}}